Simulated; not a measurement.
{"formula": "Y2RuO6", "space_group": "P2_1/c", "property": "electronic permittivity and Born charges", "method": {"name": "HSE06 perturbation theory, with the ions held, on the structure from r²SCAN, in its magnetic order", "program": "dft", "known_error": "In our tests of HSE06 on 15 magnetic insulators, beside four in which it gave no value or didn't finish, the electronic permittivity was typically 6% from the measured one, and no crystal's mean error was much over 10%, except in two compounds of Eu, whose values were 20 and 51% too high, but no tested crystal had a moment on a 4d or 5d metal."}, "notes": ["The indices and the reflectance, at normal incidence, hold well below the gap and above the vibrations, and the polarisability is by Clausius and Mossotti's relation. A single permittivity is a mean over directions, and the single index and the reflectance follow from the mean electronic permittivity. The principal indices are listed lowest first, and the birefringence is their spread.", "Tensors have x along a and y in the plane of a and b, and a Born tensor is that of the atom at its site's listed position, with a row for each direction of the field. An element's sites are numbered in the structure's order.", "The structure's stability wasn't tested in HSE06.", "The remaining notes are on the crystal's structure and ground state.", "r²SCAN can choose the wrong magnetic order, or give one to a crystal that really has none."], "caution": "Some of these results are doubtful; see the notes after them.", "structure": {"cell": {"a": 5.336, "b": 5.832, "c": 8.641, "beta": 121.14}, "sites": [["Y", "4e", 0.3015, 0.0948, 0.7595], ["Ru", "2a", 0, 0, 0], ["O", "4e", 0.083, 0.0592, 0.2358], ["O", "4e", 0.2207, 0.7245, 0.0792], ["O", "4e", 0.3561, 0.1647, 0.056]], "relaxed_in": "r²SCAN", "starting_structure": "a calculated one from the Alexandria database"}, "values": {"electronic_permittivity": 5.49, "refractive_index": 2.34, "principal_refractive_indices": [2.286, 2.363, 2.379], "birefringence": 0.093, "reflectance_below_the_gap": 0.161, "electronic_polarisability_Å3_per_formula_unit": 16.5, "electronic_permittivity_tensor": [[5.26, 0, 0.1], [0, 5.66, 0], [0.1, 0, 5.55]], "born_charges_e": [{"site": "Y", "mean": 3.99, "tensor": [[3.98, 0.18, 0.43], [-0.68, 4.24, -0.5], [-0.11, -1.02, 3.75]]}, {"site": "Ru", "mean": 6.69, "tensor": [[6.58, -0.85, -0.59], [-0.94, 6.55, 0.13], [0.57, -0.41, 6.94]]}, {"site": "O1", "mean": -2.45, "tensor": [[-2.19, -0.15, 0.9], [-0.15, -2.21, -0.49], [0.87, -0.66, -2.95]]}, {"site": "O2", "mean": -2.5, "tensor": [[-1.92, 0.74, -0.59], [0.65, -3.48, 0.97], [-0.54, 1.09, -2.1]]}, {"site": "O3", "mean": -2.38, "tensor": [[-3.16, -0.23, -0.45], [-0.38, -1.82, -0.6], [-0.51, -0.25, -2.17]]}]}, "ground_state": {"method": "r²SCAN", "program": "dft", "energy_above_hull_meV_per_atom": 85, "magnetic_order": "antiferromagnetic"}, "notes_on_the_results": {"notes": ["Where the gap without exact exchange is narrow or closed, as it is here, HSE06's electronic permittivity can be far off.", "The remaining notes are on the crystal's structure and ground state.", "Without a U, the gap in r²SCAN of a compound with moments on an open d shell can be several times too narrow.", "The ground state leaves out spin–orbit coupling, which is strong on Ru, and can change or remove the moments, and with them the order and any gap."]}, "run_times": {"this_property": ["HSE06 single point (36 atoms, 24 k-points, spin-polarised): 82 s on 16 vCPUs (AMD EPYC).", "HSE06 DFPT permittivity and Born charges with their ground state (36 atoms, 24 k-points, further k-points of its own for the field's response, spin-polarised): 16 min on 32 vCPUs (AMD EPYC).", "Together these used 9.0 vCPU-hours."]}}